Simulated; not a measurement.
{"formula": "BaSr2Sn3O9", "space_group": "C2", "property": "Mössbauer parameters", "of": {"nucleus": "119Sn"}, "method": {"name": "r²SCAN", "program": "dft", "known_error": "In our tests its isomer shifts missed 27 measured ones by 0.12 mm/s on average, and its splittings were typically a quarter off, and too large for tin(II)."}, "notes": ["The parameters are for atoms at rest. Velocities are for the γ ray of 23.87 keV. The splitting has the sign of eQVzz, for the excited level's tabulated quadrupole moment Q of −132 mb (Stone, IAEA, INDC(NDS)-0833, 2021). A site's number counts its element's sites in the structure's order.", "The isomer shift is against CaSnO₃ or SnO₂, from the density at the nucleus by a straight line that is fitted to the measured shifts of 27 sites. How well it ranks similar crystals hasn't been tested.", "Spin–orbit coupling is left out, which can move the gradients at and beside Sn. In our tests it moved some heavy elements' by next to nothing, and Bi's in Bi₂Se₃ by over half.", "The remaining notes are on the crystal's structure and ground state.", "The gap of an oxide of Zn, Cd, In or tetravalent Sn in r²SCAN is often half the real one."], "values": {"sites": {"Sn1": {"isomer_shift_mm_per_s": 0.03, "quadrupole_splitting_mm_per_s": 0.05, "Vzz_1e21_V_per_m2": -0.52, "asymmetry": 0.59, "Vzz_axis": "at 35° to its shortest bond (to O)"}, "Sn2": {"isomer_shift_mm_per_s": 0.03, "quadrupole_splitting_mm_per_s": -0.12, "Vzz_1e21_V_per_m2": 1.49, "asymmetry": 0.13, "Vzz_axis": "at 49° to its shortest bond (to O)"}, "Sn3": {"isomer_shift_mm_per_s": 0.03, "quadrupole_splitting_mm_per_s": -0.04, "Vzz_1e21_V_per_m2": 0.52, "asymmetry": 0.51, "Vzz_axis": "at 82° to its shortest bond (to O)"}}, "mean_isomer_shift_mm_per_s": 0.03}, "structure": {"cell": {"a": 9.973, "b": 5.794, "c": 14.083, "beta": 90.25}, "sites": [["Ba", "4c", 0.1668, 0, 0.3327], ["Sr", "2a", 0, 0.4984, 0], ["Sr", "2b", 0, 0.5067, 0.5], ["Sr", "4c", 0.1668, 0.0087, 0.8353], ["Sn", "4c", 0.0004, 0.5018, 0.7523], ["Sn", "4c", 0.1664, 0.0024, 0.082], ["Sn", "4c", 0.1665, 0.001, 0.584], ["O", "2a", 0, 0.9348, 0], ["O", "2b", 0, 0.0611, 0.5], ["O", "4c", 0.0564, 0.2439, 0.1556], ["O", "4c", 0.0667, 0.7457, 0.6569], ["O", "4c", 0.0993, 0.2464, 0.6781], ["O", "4c", 0.1078, 0.7383, 0.1705], ["O", "4c", 0.1666, 0.4597, 0.3319], ["O", "4c", 0.1661, 0.5688, 0.8359], ["O", "4c", 0.2214, 0.2623, 0.9906], ["O", "4c", 0.229, 0.7417, 0.4938]], "relaxed_in": "r²SCAN", "starting_structure": "a calculated one from the Materials Project"}, "ground_state": {"method": "r²SCAN", "program": "dft", "energy_above_hull_meV_per_atom": 11, "magnetic_order": "none"}, "notes_on_the_results": {"notes": ["By Löwdin's projections, Sn1's valence shell holds 0.74 s and 1.50 p electrons, of which the p orbital along the axis of Vzz holds 0.50 electrons, and the two across it 0.50 each on average; Sn2's valence shell holds 0.74 s and 1.50 p electrons, of which the p orbital along the axis of Vzz holds 0.50 electrons, and the two across it 0.50 each on average; Sn3's valence shell holds 0.74 s and 1.50 p electrons, of which the p orbital along the axis of Vzz holds 0.50 electrons, and the two across it 0.50 each on average. These counts move charge from anions to cations, so they compare only between sites with like neighbours, and to about 0.03 electron. In our tests an imbalance of under 0.2 electron followed the gradient poorly. In a few test crystals an s electron was worth about +3.6 mm/s of shift, and a p electron −0.4."]}, "run_times": {"this_property": ["r²SCAN single point with electric field gradients (30 atoms, 96 k-points): 20 s on 16 vCPUs (AMD EPYC).", "r²SCAN single point (30 atoms, 96 k-points): 33 s on 16 vCPUs (AMD EPYC).", "Together these used 14 vCPU-minutes."]}}